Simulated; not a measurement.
{"formula": "HfVCr4", "space_group": "F-43m", "property": "orbital make-up of the electronic states", "method": {"name": "r²SCAN, with Löwdin's projections of the states", "program": "our DFT code", "known_error": "In our tests on 61 crystals, our DFT code and VASP agreed within 0.05 eV on a centre and 1 point on a share nine times in ten, but another choice of orbitals often changes a share by 10 to 60% of itself, and typically moves a centre by 0.1 eV, or by 0.3 for an early metal's d and 0.7 for a metal's p."}, "notes": ["Our DFT code projects the states on free atoms' orbitals, made orthogonal by Löwdin's method, and our own script averages over energy, so counts and shares are approximate.", "A shell's centre is the mean energy of the middle 80% of its filled states, over all its element's atoms, and its marks are the means around their 10% and 90% points. Its count includes its share of the bonds, so a formally empty shell has one too.", "Energies are from the Fermi level, and states are counted down to −17 eV. A shell may have gaps between its marks, so its centre is a mean and needn't be a level. Weight in a distant band can pull a mark far out, and the centre too.", "Densities of states are of both spins, and are converged to about 5%, except beside narrow peaks and in dips. Those at the Fermi level are averaged over about 0.1 eV, so beside a steep edge they take in its tail.", "The rest of the states lies in shells that aren't named, such as most elements' outer s, or in no orbital, as between the atoms. Most metals' empty p shells aren't projected on, so their neighbours' counts and shares take in part of that weight.", "These states are calculated without spin–orbit coupling, which would split Hf 5d.", "The remaining notes are on the crystal's structure and ground state.", "r²SCAN puts the magnetic metals Cr, Fe and Co too low in energy beside many of their compounds, so one that has been made can seem unstable, most of all where that element is among its competing phases."], "structure": {"cell": {"a": 6.868}, "sites": [["Hf", "4a", 0, 0, 0], ["V", "4c", 0.25, 0.25, 0.25], ["Cr", "16e", 0.6246, 0.6246, 0.6246]], "relaxed_in": "r²SCAN", "starting_structure": "a calculated one from the Alexandria database"}, "values": {"filled_shells": {"Hf 5d": {"electrons_per_atom": 3.1, "centre_eV": -2.17, "lower_mark_eV": -4.0, "upper_mark_eV": -0.9}, "V 3d": {"electrons_per_atom": 3.8, "centre_eV": -1.61, "lower_mark_eV": -3.5, "upper_mark_eV": -0.7}, "Cr 3d": {"electrons_per_atom": 5.2, "centre_eV": -2.01, "lower_mark_eV": -3.7, "upper_mark_eV": -0.8}}, "states_at_the_fermi_level_per_eV_per_atom": 0.57, "mean_states_per_eV_per_atom_in_ranges_from_the_fermi_level": {"−1.5 to 0 eV": 1.29, "−0.3 to 0 eV": 0.51, "0 to 0.3 eV": 0.76, "0 to 1.5 eV": 1.33}, "shares_at_the_fermi_level_percent": {"Cr 3d": 67, "V 3d": 16, "Hf 5d": 7, "the rest": 9}, "states_at_the_fermi_level_per_eV_per_atom_of_its_element": {"Hf 5d": 0.25, "V 3d": 0.57, "Cr 3d": 0.58}}, "ground_state": {"method": "r²SCAN", "program": "our DFT code", "energy_above_hull_meV_per_atom": 171, "magnetic_order": "none"}, "notes_on_the_results": {"notes": ["Within 1.5 eV of the Fermi level the density of states, per eV and atom and averaged over about 0.1 eV, is highest (2.69) at −1.35 eV. It stays above half of that from −2.23 to −0.83 eV, which reaches beyond those 1.5 eV. Within 1.5 eV of the Fermi level it is lowest (0.45) at −0.35 eV."]}, "run_times": {"this_property": ["Our DFT code, r²SCAN single point with density of states (6 atoms, 9×9×9 k-mesh, 17×17×17 k-mesh for the density of states): 44 s on 4 vCPUs (Intel Xeon)."]}}